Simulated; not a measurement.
{"formula": "La2NiMnO6", "space_group": "R-3", "property": "surface energy and band edges", "of": {"face": "(1 1 -2 0)", "termination": "O, with O at 0.11 Å and O at 0.94 Å beneath it as cut"}, "method": {"name": "r²SCAN+U (U = 2.4 eV on Ni and 1.7 eV on Mn) on a slab, with HSE06 for the band edges that are marked so", "program": "dft", "known_error": "Magnets with a gap are untested, and on ten faces of other crystals ionisation energies were on average 0.8 eV too low in r²SCAN and 0.4 eV off in HSE06, and up to 1.7 and 1.1 too low. No slab in those tests had a U."}, "notes": ["The slab was started in the crystal's magnetic order, and no other was tried at the face.", "The band edges are the crystal's own, and leave out the face's states in the gap.", "The moments are sizes, for each element's outermost atoms, however deep those lie. Each is within a sphere whose radius is about 0.4 of its atom's shortest bond, so a change in that bond at the face changes the value by that alone.", "The cut breaks 14.2 La–O (2.43 to 2.76 Å), 4.7 Mn–O (1.90 Å) and 4.7 Ni–O (2.03 Å) bonds per nm², for the two new faces together.", "With a U, the d or f electrons at a face may have several states, and no other was sought.", "The slab is bare and stoichiometric. A learned potential (PET-OMat) chose its cut and starting positions, from which r²SCAN+U relaxed it, with its middle held. A reconstruction may have been missed.", "The remaining notes are on the crystal's structure and ground state.", "In our tests on oxides, the gap in r²SCAN with a U missed measured ones by 0.5 eV on average, and was about as often too wide as too narrow.", "r²SCAN+U can choose the wrong magnetic order, or give one to a crystal that really has none."], "caution": "Some of these results are doubtful; see the notes after them.", "structure": {"cell": {"a": 5.521, "c": 13.227}, "sites": [["La", "6c", 0, 0, 0.2501], ["Ni", "3a", 0, 0, 0], ["Mn", "3b", 0, 0, 0.5], ["O", "18f", 0.0127, 0.4463, 0.2483]], "relaxed_in": "r²SCAN+U (U = 2.4 eV on Ni and 1.7 eV on Mn)", "starting_structure": "a calculated one from the Open Quantum Materials Database", "slab": {"atoms": 60, "thickness_A": 16.6, "surface_cell": {"a": 5.44, "b": 7.75, "gamma": 91.2}}}, "values": {"surface_energy_J_per_m2": 1.36, "ionisation_energy_eV": 6.05, "electron_affinity_eV": 4.22, "ionisation_energy_hse06_eV": 6.57, "electron_affinity_hse06_eV": 3.85, "gap_at_face_eV": 1.31, "filled_surface_states_above_valence_top_eV": 0.11, "empty_surface_states_below_conduction_bottom_eV": 0.41, "tensile_surface_stress_averaged_over_directions_N_per_m": 1.1, "outer_atoms_move_out_from_slab_middle_A": {"O": -0.26}, "moment_within_spheres_of_topmost_atoms_μB": {"Ni": 1.62, "Mn": 2.61}, "their_moment_within_spheres_in_the_crystal_μB": {"Ni": 1.64, "Mn": 2.73}}, "ground_state": {"method": "r²SCAN+U", "program": "dft", "energy_above_hull_meV_per_atom": 0, "magnetic_order": "ferromagnetic"}, "notes_on_the_results": {"notes": ["The surface stress isn't converged with thickness: a thinner slab gives 0.3 N/m."]}, "run_times": {"this_property": ["The learned potential PET-OMat, first guess at the structure, which DFT may not use (10 atoms): 11 s on 4 vCPUs (AMD EPYC).", "The learned potential PET-OMat, screening and relaxations of candidate slabs, 3 runs (at most 96 atoms): from 75 s (1 face) to 4.0 min (13 faces) on 16 vCPUs (AMD EPYC), summing to 7.9 min.", "r²SCAN+U relaxation in a fixed cell, 6 runs (spin-polarised, cell with vacuum): from 39 s (40 atoms, 9 k-points, 5 steps) to 2.6 min (100 atoms, 6 k-points, 7 steps) on 16 vCPUs (AMD EPYC), summing to 7.7 min.", "r²SCAN+U single point, 10 runs (spin-polarised): from 19 s (20 atoms, 72 k-points) to 2.7 min (100 atoms, 12 k-points, cell with vacuum) on 16 vCPUs (AMD EPYC), summing to 8.5 min.", "r²SCAN+U single point, 2 runs (10 atoms, 108 k-points, spin-polarised): 24 to 25 s each on 4 vCPUs (AMD EPYC).", "r²SCAN+U single point with band energies, 3 runs (12 k-points, spin-polarised, cell with vacuum): from 1.7 min (60 atoms, bands at 29 k-points) to 4.8 min (100 atoms, bands at 22 k-points) on 16 vCPUs (AMD EPYC), summing to 8.6 min.", "r²SCAN+U single point with band energies (10 atoms, 4×4×4 k-mesh, bands at 1 k-point, spin-polarised): 12 s on 4 vCPUs (AMD EPYC).", "HSE06 single point with band energies (10 atoms, 4×4×4 k-mesh, bands at 2 k-points, spin-polarised): 28 s on 16 vCPUs (AMD EPYC).", "HSE06 single point, 2 runs (40 atoms, 6 k-points, spin-polarised, cell with vacuum): 41 to 56 min each on 16 vCPUs (AMD EPYC).", "HSE06 single point, unfinished (60 atoms, 6 k-points, spin-polarised, cell with vacuum): 5.0 h on 16 vCPUs (AMD EPYC).", "Together these used 115 vCPU-hours.", "These runs were for 3 cuts of its faces together."]}}